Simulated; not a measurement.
{"formula": "LiCaCd2F8", "space_group": "Pmmm", "property": "relaxed structure and formation energy", "method": {"name": "r²SCAN", "program": "dft", "known_error": "On oxides and halides in our tests, it missed measured formation enthalpies by 0.07 eV per atom and volumes by 1% on average. Its competing phases and elements may have used any of our builds. Put on one zero, their energies agreed within 0.13 meV per atom in nine of ten, but about one magnetic run in fifty ended in another state."}, "notes": ["A learned potential took the relaxation's first steps, and DFT finished it. No distortion of lower symmetry was looked for, except any that an order of spins or orbitals brings, so the crystal may be unstable against one.", "The hull is built from a list of measured and predicted phases of these elements, in the same method. Most of those were relaxed by a learned potential and then loosely by DFT, which in a few left the potential's cell as it was.", "The states at the Fermi level are averaged over about 0.1 eV.", "A label such as F1 counts that element's sites, in the structure's order.", "The formation energy is relative to bcc Li, fcc Ca, hcp Cd and F₂ molecules.", "Our list of phases has no other structure of this formula, so none was compared.", "r²SCAN can give a metal moments that are too large, or that the real one lacks, and can choose the wrong order."], "caution": "Some of these results are doubtful; see the notes after them.", "structure": {"cell": {"a": 3.798, "b": 5.232, "c": 7.554}, "sites": [["Li", "1a", 0, 0, 0], ["Ca", "1c", 0, 0, 0.5], ["Cd", "2t", 0.5, 0.5, 0.2416], ["F", "2o", 0.5, 0.237, 0], ["F", "2p", 0.5, 0.2541, 0.5], ["F", "4u", 0, 0.2503, 0.2449]], "relaxed_in": "r²SCAN", "before_relaxation": {"source": "a calculated one from the Alexandria database", "space_group": "Pmmm", "cell": {"a": 3.854, "b": 5.363, "c": 7.653}, "sites": [["Li", "1a", 0, 0, 0], ["Ca", "1c", 0, 0, 0.5], ["Cd", "2t", 0.5, 0.5, 0.241], ["F", "2o", 0.5, 0.2396, 0], ["F", "2p", 0.5, 0.2525, 0.5], ["F", "4u", 0, 0.2495, 0.2455]]}}, "values": {"formation_energy_eV_per_atom": -2.748, "energy_above_hull_meV_per_atom": 93, "cohesive_energy_eV_per_atom": 3.82, "band_gap_eV": 0.0, "states_at_fermi_level_per_eV_per_atom": 0.51, "unenhanced_sommerfeld_coefficient_mJ_per_K2_per_mol_of_atoms": 1.21, "density_g_per_cm3": 4.69, "volume_Å3_per_atom": 12.51, "magnetic_order": "ferromagnetic", "kind_of_order_is_decided_in_this_method": false, "net_moment_μB_per_formula_unit": 1.0, "dimensions_of_bonding": 3, "is_polar": false, "nearest_neighbours_Å": {"Li–F": 2.27, "Cd–F": 2.29, "Ca–F": 2.32}, "neighbours": {"Li": "8 F at 2.27 Å [LiF₈ cube]", "Ca": "8 F (4 at 2.32 and 4 at 2.33 Å) [CaF₈ cube]", "Cd": "8 F (2 at 2.29, 4 at 2.31 and 2 at 2.34 Å) [CdF₈ cube]", "F1": "2 Li at 2.27 Å and 2 Cd at 2.29 Å", "F2": "2 Ca at 2.32 Å and 2 Cd at 2.34 Å", "F3": "1 Li at 2.27 Å, 2 Cd at 2.31 Å and 1 Ca at 2.33 Å"}, "shortest_distances_of_other_pairs_Å": {"Cd–Cd": 3.65, "Li–Cd": 3.71, "Ca–Cd": 3.78, "Li–Ca": 3.78, "Li–Li": 3.8, "Ca–Ca": 3.8}, "lowest_mixture_of_other_formulas": [{"formula": "CdF2", "space_group": "Fm-3m", "share_of_atoms": 0.5, "formation_energy_eV_per_atom": -2.495, "structure_is_from": "the Materials Project"}, {"formula": "CaF2", "space_group": "Fm-3m", "share_of_atoms": 0.25, "formation_energy_eV_per_atom": -4.245, "structure_is_from": "the Materials Project"}, {"formula": "LiF", "space_group": "Fm-3m", "share_of_atoms": 0.167, "formation_energy_eV_per_atom": -3.171, "structure_is_from": "the Materials Project"}, {"formula": "F2", "space_group": "C2/c", "share_of_atoms": 0.083, "formation_energy_eV_per_atom": -0.048, "structure_is_from": "the Materials Project"}], "energy_above_that_mixture_meV_per_atom": 93}, "notes_on_the_results": {"notes": ["Through its 8 F, Li shares edges with 2 Li, 2 Ca and 8 Cd. Through its 8 F, Ca shares edges with 2 Li, 2 Ca and 8 Cd. Through its 8 F, Cd shares edges with 4 Li, 4 Ca and 4 Cd.", "The magnetic order is undecided, since the lowest states are too close to rank with confidence.", "Its Fermi level lies about 0.3 eV below a gap of about 5.0 eV, with 1 hole between them for every 12 atoms. The crystal's carriers and moments are those of holes in its anions' p bands. A functional without exact exchange spreads such holes too far, and so can a hybrid on the same symmetric structure. A real crystal would probably trap them, on single anions or in bonds between two, and not be a magnetic metal."]}, "run_times": {"relaxation_and_ground_state": ["The learned potential PET-MAD, first guess at the structure, which DFT may not use (12 atoms): 8 s on 4 vCPUs (AMD EPYC).", "r²SCAN single point, 9 runs (12 atoms): from 8 s (180 k-points, light settings) to 32 s (224 k-points, spin-polarised, light settings) on 4 vCPUs, summing to 2.5 min.", "r²SCAN single point, 17 runs (spin-polarised): from 9 s (24 atoms, 5×5×5 k-mesh, light settings) to 30 s (24 atoms, 90 k-points, light settings) on 16 vCPUs (Intel Xeon), summing to 4.0 min.", "r²SCAN relaxation, 2 runs (spin-polarised): 19 s (12 atoms, 240 k-points, 7 steps) and 72 s (24 atoms, 280 k-points, 6 steps) on 16 vCPUs (Intel Xeon).", "r²SCAN single point with band energies, 2 runs (12 atoms, 560 k-points, spin-polarised): 21 s (bands at 15 k-points) and 24 s (bands at 250 k-points) on 16 vCPUs (Intel Xeon).", "Together these used 1.9 vCPU-hours."]}}